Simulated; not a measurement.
{"formula": "SrRu2O6", "space_group": "P-31m", "property": "barrier to an ion's migration", "of": {"ion": "O", "charge": -2, "mechanism": "vacancy", "path": "the easiest that leads in all three directions"}, "method": {"name": "r²SCAN in a supercell, on paths from nudged elastic bands in the learned potential PET-OMat", "program": "The DFT code, with UPET 0.3.1 and ASE 3.30 for the paths"}, "notes": ["The barrier is the least energy, above the lowest form of one isolated vacancy, at which the hops that were found join into one network in three directions. The energy to make the vacancy, its binding to other defects, and zero-point motion are left out.", "The supercell has 54 atoms and repeats every 9.0 Å, with the crystal's lattice held. The vacancy is made by removing O²⁻, against a uniform background charge, so no polaron goes with it.", "The potential's own values come from structures that the learned potential PET-OMat relaxed and DFT didn't. The potential was trained on PBE, and has no notion of charge.", "Fixed settings of the search for hops, unless a run says otherwise: BFGS relaxes the defect's forms to 0.015 eV/Å or for 150 steps, whichever comes first. A band starts with 5 to 9 images between its ends, and has springs of 1 eV/Å² and the improved tangent. FIRE moves it to 0.3 eV/Å or for 25 steps, and then, with its top image climbing and looser limits for the others, to 0.04 eV/Å or for 80 steps. A band that passes a resting place is split there. A top image that hasn't settled is then moved on its own, by BFGS. A hop is given up if its ends relax to other places, if over 0.12 eV/Å is left on its top image, or if an atom jumps over 2.2 Å between images. In a larger cell BFGS relaxes each form and saddle to 0.01 eV/Å or for 110 steps, with a saddle kept from moving along its band. Any band still running 120 minutes into the search is stopped, and so is any relaxation at 180 minutes.", "Fixed settings of DFT's correction of a hop: it takes up to 10 quasi-Newton steps, which start from the potential's force constants and move no atom over 0.2 Å. They end once the next is predicted to change the energy by under 0.02 eV, or 0.06 after the last that is allowed, and that change is added. A saddle whose first forces reach 0.15 eV/Å (rms) is also tested by a step off it, if any step is left.", "The remaining notes are on the crystal's structure and ground state.", "r²SCAN can choose the wrong magnetic order, or give one to a crystal that really has none."], "caution": "Some of these results are doubtful; see the notes after them.", "values": {"barrier_in_all_three_directions_eV": 2.33, "hops_calculated_in_DFT": [{"between": "two O sites", "length_Å": 3.39, "direction": "in the bc plane", "saddle_above_the_lowest_form_eV": 2.33}], "neighbours_of_the_moving_ion": {"at_the_limiting_saddle": "1 Ru at 1.95 Å, 1 more Ru at 2.39 Å and 2 Sr at 2.68 to 2.81 Å", "nearest_other_atom_there": "O at 2.54 Å", "nearest_Ru_there_had_they_not_moved": "2.60 Å", "nearest_Ru_when_it_is_on_its_lattice_site": "2 at 1.94 Å"}, "by_the_learned_potential_alone": {"barrier_in_all_three_directions_without_size_correction_eV": 2.23, "energies_along_the_limiting_hop_without_size_correction_eV": [0.0, 0.47, 1.69, 2.23, 1.72, 0.38, 0.1], "limiting_hop_bows_by_Å": 0.6}}, "structure": {"cell": {"a": 5.216, "c": 5.255}, "sites": [["Sr", "1a", 0, 0, 0], ["Ru", "2d", "1/3", "2/3", 0.5], ["O", "6k", 0.379, 0, 0.2999]], "relaxed_in": "r²SCAN", "starting_structure": "a calculated one from the Materials Project"}, "ground_state": {"method": "r²SCAN", "program": "dft", "energy_above_hull_meV_per_atom": 0, "magnetic_order": "antiferromagnetic"}, "notes_on_the_results": {"notes": ["The path also needs 1 other kind of hop, with a lower saddle, which this calculation left to the potential.", "The barrier isn't corrected for the strain between the defect and its periodic copies, which is often worth 0.1 eV. The potential's correction, from a cell of 324 atoms (15.7 Å), wasn't applied, since its energies, on structures that it relaxed and DFT didn't, shift there against each other by up to 0.30 eV, which for an anion's vacancy may come from a change of its charge in the potential, and not from strain. By a sum over point charges, the charge's interaction with its copies makes the barrier too high by about 0.4 eV divided by the static permittivity, which wasn't calculated.", "The supercell's net moment is 0.0 μB with the vacancy at rest, and 0.0 at the saddle. Each was started from one pattern of spins, and other states of the spins or orbitals, which weren't searched, could shift the barrier.", "On the potential's vacancy and saddle, r²SCAN found forces of 0.52 eV/Å (rms). Relaxing them in r²SCAN moved atoms by up to 0.28 Å. That took 5 steps for the vacancy and 10 steps for the saddle.", "No barrier is given for the easiest path, since one candidate hop's saddle wasn't reached or wasn't sought, and the learned potential's rough energy halfway along it leaves open that this hop gives a lower path.", "To the potential this lattice is squeezed, with a mean pressure of 3.5 GPa, which can shift its own values. PET-OMat takes no spins as input, and learned mostly from parallel ones.", "In the supercell the potential has 0.86 eV for the saddle that limits its own easiest path, and on the same structures, with no atom moved, a second potential, MACE-MPA-0, has 0.91 eV.", "The search follows a limited number of forms and hops, and can miss a lower path. Of 9 candidate hops, 5 were followed to a saddle.", "The remaining notes are on the crystal's structure and ground state.", "Without a U, the gap in r²SCAN of a compound with moments on an open d shell can be several times too narrow.", "The ground state leaves out spin–orbit coupling, which is strong on Ru, and can change or remove the moments, and with them the order and any gap."]}, "run_times": {"this_property": ["The learned potential PET-OMat, relaxations and nudged elastic bands for a vacancy's hops (53 atoms, at least 5 paths, minima and saddles relaxed again with 323 atoms): 14 min on 16 vCPUs (AMD EPYC).", "The learned potential PET-OMat, finite-difference Hessian to precondition DFT's steps, 2 runs (53 atoms): 27 to 34 s each on 4 vCPUs (AMD EPYC).", "r²SCAN single point, 17 runs (53 atoms, 1 k-point, spin-polarised, charged cell): 19 to 34 s each on 4 vCPUs (AMD EPYC), summing to 6.9 min.", "Together these used 4.2 vCPU-hours."]}}